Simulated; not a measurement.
{"formula": "La3Au2Zn3", "space_group": "Cmcm", "property": "Bader charges", "method": {"name": "r²SCAN, with Bader's analysis of the density", "program": "our DFT code", "known_error": "In our tests on over 100 crystals, our DFT code's and VASP's mean charges of an element differed by 0.01 e in the median, and by about 0.3 e at most, in perchlorates, where our DFT code's match a calculation with all the electrons."}, "notes": ["Sites are numbered by element in the order of the structure's list, and are given only where an element's atoms differ by 0.05 e or more.", "A Bader charge is not an oxidation state: in a salt it's usually smaller, and in an alloy it also counts how the atoms share the space.", "Our own script averages the atoms' charges, and gives any maximum of the density on a bond between two like atoms of a non-metal or metalloid to those atoms.", "Electrons between the atoms, as in an electride, count as an atom's unless the density has a maximum there.", "The values leave out spin–orbit coupling."], "values": {"mean_charges_e": {"La": 1.42, "Au": -1.39, "Zn": -0.49}, "charges_of_unlike_sites_e": {"La1": 1.36, "La2": 1.45, "Zn1": -0.81, "Zn2": -0.33}, "mean_basin_volumes_Å3": {"La": 24.3, "Au": 28.7, "Zn": 21.7}}, "structure": {"cell": {"a": 4.61, "b": 10.76, "c": 15.772}, "sites": [["La", "4c", 0, 0.119, 0.25], ["La", "8f", 0, 0.3887, 0.0975], ["Au", "8f", 0, 0.3161, 0.6083], ["Zn", "4c", 0, 0.8283, 0.25], ["Zn", "8f", 0, 0.0988, 0.0453]], "relaxed_in": "r²SCAN", "starting_structure": "a calculated one from the Alexandria database"}, "ground_state": {"method": "r²SCAN", "program": "our DFT code", "energy_above_hull_meV_per_atom": 38, "magnetic_order": "none"}, "run_times": {"this_property": ["Our DFT code, r²SCAN single point with Bader charges (16 atoms, 288 k-points): 49 s on 16 vCPUs (Intel Xeon)."]}}